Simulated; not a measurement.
{"formula": "Ba7H12Cl2", "space_group": "P-6", "property": "refractive index and optical absorption", "method": {"name": "r²SCAN by independent particles, moved to HSE06's gap, without excitons, local fields, phonons or spin–orbit coupling", "program": "dft", "known_error": "In our tests on 54 crystals with direct gaps over 1.2 eV, it missed the refractive index measured below the gap by 3% on average, while Abbe numbers were about a quarter too high, and absorption near the edge was often only half the measured."}, "notes": ["The onsets rest on HSE06's gap, which is too narrow in such halides, and leave out excitons, which lower a real edge and so take back part of that error. In our tests on five, that gap lay from 1.5 eV under the measured edge of absorption to 0.3 above it.", "The remaining notes are on the crystal's structure and ground state.", "The gap in r²SCAN is typically 20 to 30% too narrow, by our tests."], "values": {"refractive_index_at_long_wavelengths": 1.89, "electronic_permittivity": 3.59, "refractive_index_at_589_nm": 1.95, "refractive_index_at_589_nm_by_polarisation": {"across c": 1.96, "along c": 1.93}, "birefringence_at_long_wavelengths": 0.023, "birefringence_at_589_nm": 0.03, "abbe_number": 22, "onset_of_direct_absorption_at_1_per_μm_eV": 4.5, "onset_above_band_gap_eV": 0.04, "onset_of_direct_absorption_at_10_per_μm_eV": 4.96, "direct_absorption_at_589_nm_per_μm": 0, "efficiency_of_an_ideal_solar_cell_0.5_μm_thick_by_direct_absorption_percent": 0.0}, "structure": {"cell": {"a": 10.667, "c": 4.224}, "sites": [["Ba", "1a", 0, 0, 0], ["Ba", "3j", 0.4125, 0.11, 0], ["Ba", "3k", 0.1191, 0.7166, 0.5], ["H", "3j", 0.12, 0.277, 0], ["H", "3j", 0.4256, 0.3667, 0], ["H", "3k", 0.049, 0.4389, 0.5], ["H", "3k", 0.2165, 0.1105, 0.5], ["Cl", "1c", "1/3", "2/3", 0], ["Cl", "1f", "2/3", "1/3", 0.5]], "relaxed_in": "r²SCAN", "starting_structure": "a calculated one from the Alexandria database"}, "ground_state": {"method": "r²SCAN", "program": "dft", "energy_above_hull_meV_per_atom": 0, "magnetic_order": "none"}, "notes_on_the_results": {"notes": ["Every transition is moved up by 0.65 eV, which makes the least direct gap 4.47 eV, as in HSE06. That is also its band gap.", "The transition across r²SCAN's least direct gap, at M, is weak: its Kane energy 2|p|²/m is 0.04 eV, as a mean over polarisations (0.06 across c and 0.00 along c). The first transition at that point whose mean Kane energy is 1 eV or more lies 0.86 eV higher.", "Some polarisation reaches 1 per μm at 4.48 eV, and at 4.93 eV all of them do, a spread of 0.45 eV. By axis, it is first reached at 4.48 eV across c and 4.93 eV along c.", "Up to 11 eV, the mean ε₂, smoothed by 0.1 eV, has peaks of 5.3 at 5.8 eV and 3.9 at 8.2 eV."]}, "run_times": {"this_property": ["HSE06 single point with band energies (21 atoms, 20 k-points, bands at 5 k-points): 22 s on 16 vCPUs (AMD EPYC).", "r²SCAN single point with independent-particle optics (21 atoms, 63 k-points, 164 bands, k·p interpolation between the k-points): 88 s on 4 vCPUs (Intel Xeon).", "r²SCAN single point with independent-particle optics (21 atoms, 63 k-points, 1 k-point for the optics, 78 empty bands): 38 s on 4 vCPUs (Intel Xeon).", "Together these used 14 vCPU-minutes."]}}